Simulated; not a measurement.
{"formula": "TaRhGe", "space_group": "Pnma", "property": "band gap", "method": {"name": "HSE06, without phonons or spin–orbit coupling, but for the values that name the coupling", "program": "dft", "known_error": "In our tests HSE06 closed several narrow gaps, of up to 0.3 eV, and an optical one of 0.75 eV. A zero can also be false where the real crystal has a lower symmetry."}, "notes": ["The remaining notes are on the crystal's structure and ground state.", "A real form can lie above another if it is made at high pressure or temperature. DFT can also misrank two forms, as r²SCAN puts rutile above anatase, and hcp Co above bcc."], "values": {"band_gap_eV": 0.0, "band_gap_with_spin_orbit_eV": 0.0}, "structure": {"cell": {"a": 6.432, "b": 3.827, "c": 7.426}, "sites": [["Ta", "4c", 0.0279, 0.25, 0.1777], ["Rh", "4c", 0.1436, 0.25, 0.5632], ["Ge", "4c", 0.26, 0.25, 0.8759]], "relaxed_in": "r²SCAN", "starting_structure": "a calculated one from the Materials Project"}, "ground_state": {"method": "r²SCAN", "program": "dft", "energy_above_hull_meV_per_atom": 27, "band_gap_eV": 0.0, "band_gap_with_spin_orbit_eV": 0.0, "magnetic_order": "none"}, "notes_on_the_results": {"notes": ["The valence and conduction bands overlap, by at least 0.44 eV.", "When HSE06 is made self-consistent with spin–orbit coupling, any gap is still under 0.05 eV.", "The remaining notes are on the crystal's structure and ground state.", "The crystal lies 27 meV per atom above another structure of this formula, one built by analogy with a form of TaRhSn, in space group F-43m."]}, "run_times": {"this_property": ["HSE06 single point with band energies (12 atoms, 108 k-points, bands at 7 k-points): 2.8 min on 16 vCPUs (AMD EPYC).", "HSE06+SOC single point with band energies (12 atoms, 108 k-points, bands at 2 k-points): 8.4 min on 32 vCPUs (AMD EPYC).", "Together these used 5.2 vCPU-hours."]}}